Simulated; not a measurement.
{"formula": "Ce2P3N7", "space_group": "C2/c", "property": "relaxed structure and formation energy", "method": {"name": "r²SCAN", "program": "dft", "known_error": "On compounds other than oxides and halides in our tests, it missed measured formation enthalpies by 0.06 eV per atom and volumes by 1.6% on average. Its competing phases and elements may have used any of our builds. Put on one zero, their energies agreed within 0.13 meV per atom in nine of ten, but about one magnetic run in fifty ended in another state."}, "notes": ["A learned potential took the relaxation's first steps, and DFT finished it. No distortion of lower symmetry was looked for, except any that an order of spins or orbitals brings, so the crystal may be unstable against one.", "The hull is built from a list of measured and predicted phases of these elements, in the same method. Most of those were relaxed by a learned potential and then loosely by DFT, which in a few left the potential's cell as it was.", "A label such as P1 counts that element's sites, in the structure's order.", "The formation energy is relative to fcc Ce, black P (measured enthalpies usually start from red P or else from white P, which lies higher) and N₂ molecules.", "Our list of phases has no other structure of this formula, so none was compared.", "r²SCAN leaves the 4f electron of trivalent Ce at the Fermi level, which can make an insulator a metal. A partly filled 4f shell has several states in r²SCAN, and a calculation can end in one that is up to 0.1 eV per atom above the lowest.", "Beside the open 4f shell of trivalent Ce, Eu or Yb, the gap in r²SCAN usually opens at the 4f levels, and was 4 to 8 times too narrow in our tests on five oxides.", "r²SCAN can choose the wrong magnetic order, or give one to a crystal that really has none.", "The moment on Ce is the spin alone, without the orbital moment, which opposes the spin and is usually larger."], "caution": "Some of these results are doubtful; see the notes after them.", "structure": {"cell": {"a": 7.816, "b": 10.282, "c": 7.803, "beta": 111.24}, "sites": [["Ce", "8f", 0.2255, 0.0405, 0.4803], ["P", "4e", 0, 0.743, 0.25], ["P", "8f", 0.1134, 0.2738, 0.1336], ["N", "4e", 0, 0.3464, 0.25], ["N", "8f", 0.0281, 0.3491, 0.9299], ["N", "8f", 0.1054, 0.1202, 0.1329], ["N", "8f", 0.177, 0.1621, 0.7723]], "relaxed_in": "r²SCAN", "before_relaxation": {"source": "a calculated one from the Open Quantum Materials Database", "space_group": "C2/c", "cell": {"a": 7.832, "b": 10.322, "c": 7.795, "beta": 111.15}, "sites": [["Ce", "8f", 0.2269, 0.0431, 0.4787], ["P", "4e", 0, 0.7433, 0.25], ["P", "8f", 0.1143, 0.2737, 0.1341], ["N", "4e", 0, 0.3478, 0.25], ["N", "8f", 0.0283, 0.3494, 0.93], ["N", "8f", 0.1069, 0.1206, 0.1353], ["N", "8f", 0.1764, 0.1614, 0.7702]]}}, "values": {"formation_energy_eV_per_atom": -1.231, "energy_above_hull_meV_per_atom": 0, "cohesive_energy_eV_per_atom": 5.53, "band_gap_eV": 0.76, "gap_is_direct": false, "least_direct_gap_eV": 0.79, "density_g_per_cm3": 5.35, "volume_Å3_per_atom": 12.18, "magnetic_order": "ferromagnetic", "kind_of_order_is_decided_in_this_method": false, "net_moment_μB_per_formula_unit": 2.0, "dimensions_of_bonding": 3, "is_polar": false, "nearest_neighbours_Å": {"P–N": 1.58, "Ce–N": 2.42}, "neighbours": {"Ce": "8 N at 2.42 to 2.78 Å", "P1 and P2": "4 N at 1.58 to 1.67 Å", "N1, N2 and N4": "2 P at 1.64 to 1.67 Å (115 to 126° apart) and 2 Ce at 2.58 to 2.78 Å", "N3": "1 P at 1.58 Å and 3 Ce (1 at 2.42, 1 at 2.55 and 1 at 2.66 Å)"}, "shortest_distances_of_other_pairs_Å": {"Ce–Ce": 3.74}, "lowest_mixture_of_other_formulas": [{"formula": "CePN3", "space_group": "Cmcm", "share_of_atoms": 0.833, "formation_energy_eV_per_atom": -1.296, "structure_is_by_analogy": true}, {"formula": "P3N5", "space_group": "C2/c", "share_of_atoms": 0.133, "formation_energy_eV_per_atom": -0.421, "structure_is_from": "the Materials Project"}, {"formula": "P", "share_of_atoms": 0.033}], "energy_above_that_mixture_meV_per_atom": -94}, "notes_on_the_results": {"notes": ["The lowest orders that were compared lie within 1 meV per magnetic atom of each other, so in this method the crystal would order only below about 10 K, if at all, unless other pairs of spins couple more strongly.", "Through its 8 N, Ce shares edges with 5 Ce and 3 P, and corners with 1 Ce and 7 P. Through its 4 N, P1 shares corners with 8 Ce and 4 P (P–N–P 115 to 118°). Through its 4 N, P2 shares edges with 3 Ce, and corners with 3 Ce and 3 P (P–N–P 115 to 126°).", "The relaxed crystal is itself among the listed phases, one from OQMD.", "The magnetic order is undecided, since the lowest states are too close to rank with confidence.", "The gap depends on the order: in r²SCAN and on the same k-points, another state, with a net moment of 1.0 μB per formula unit, has a gap that is 0.09 eV wider.", "The band gap is indirect, from the zone-boundary point k = (0, 1, 0) to a point near k = (0.73, 0, −0.42). Both edges of the gap belong to the majority spin. The least direct gap within one spin lies at the zone-boundary point k = (0, 1, 0). Here k is in the reciprocal axes of the conventional cell."]}, "run_times": {"relaxation_and_ground_state": ["The learned potential PET-MAD, first guess at the structure, which DFT may not use (24 atoms): 14 s on 4 vCPUs (Intel Xeon).", "r²SCAN single point (24 atoms, 36 k-points, spin-polarised): 1.8 min on 4 vCPUs (AMD EPYC).", "r²SCAN single point, 12 runs (spin-polarised): from 33 s (24 atoms, 45 k-points, light settings) to 6.6 min (48 atoms, 72 k-points) on 16 vCPUs, summing to 21 min.", "r²SCAN relaxation (24 atoms, 84 k-points, spin-polarised, 8 steps): 4.9 min on 16 vCPUs (AMD EPYC).", "r²SCAN single point (24 atoms, 45 k-points, light settings): 10 s on 4 vCPUs (AMD EPYC).", "r²SCAN single point, 4 runs (spin-polarised): from 11 s (48 atoms, 24 k-points, light settings) to 42 s (24 atoms, 144 k-points) on 16 vCPUs, summing to 84 s.", "r²SCAN single point with band energies, 2 runs (24 atoms, 144 k-points, spin-polarised): 2.1 min (bands at 15 k-points) and 2.4 min (bands at 133 k-points) on 16 vCPUs (AMD EPYC).", "Together these used 8.6 vCPU-hours."]}}